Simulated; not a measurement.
{"formula": "HfAuZn", "space_group": "P6_3/mmc", "property": "electric field gradients and quadrupole couplings", "method": {"name": "r²SCAN", "program": "dft", "known_error": "These runs use's own PAW data, which differ from the ground state's."}, "notes": ["The gradients are for atoms at rest. Vzz is the tensor's principal value of largest size. A coupling is the size of eQVzz/h, for the isotope's tabulated quadrupole moment Q (Stone, IAEA, INDC(NDS)-0833, 2021).", "Spin–orbit coupling is left out, which can move the gradients at and beside Hf and Au. In our tests it moved some heavy elements' by next to nothing, and Bi's in Bi₂Se₃ by over half."], "caution": "Some of these results are doubtful; see the notes after them.", "structure": {"cell": {"a": 4.522, "c": 5.845}, "sites": [["Hf", "2a", 0, 0, 0], ["Au", "2c", "1/3", "2/3", 0.25], ["Zn", "2d", "1/3", "2/3", 0.75]], "relaxed_in": "r²SCAN", "starting_structure": "a calculated one from the Alexandria database"}, "values": {"sites": {"Hf": {"Vzz_1e21_V_per_m2": -12.0, "asymmetry": 0.0, "isotope": "177Hf", "quadrupole_coupling_size_MHz": 977, "highest_NQR_line_MHz": 209}, "Au": {"Vzz_1e21_V_per_m2": 31.8, "asymmetry": 0.0, "Vzz_axis": "along c (towards a neighbouring Zn)", "isotope": "197Au", "quadrupole_coupling_size_MHz": 420, "highest_NQR_line_MHz": 210}, "Zn": {"Vzz_1e21_V_per_m2": 7.73, "asymmetry": 0.0, "isotope": "67Zn", "quadrupole_coupling_size_MHz": 22.8, "highest_NQR_line_MHz": 6.84}}}, "ground_state": {"method": "r²SCAN", "program": "dft", "energy_above_hull_meV_per_atom": 20, "magnetic_order": "none"}, "notes_on_the_results": {"notes": ["By Löwdin's projections in the DFT code, Au's d orbitals hold 9.58 electrons, and dxy + dx²−y² − (dxz + dyz)/2 − dz² is −0.06, with z along the axis of Vzz. These counts move charge from anions to cations, so they compare only between sites with like neighbours, and to about 0.03 electron. A positive imbalance makes Vzz more positive, but uneven p orbitals, which aren't counted, often outweigh it.", "The gradient at Au is less sure than the known error says. Those of linear gold(I) were 11 to 38% too small, and those of square-planar gold(III) up to 1.9 mm/s off, most of all where the measured one is near zero.", "At Hf and Zn, a coarser mesh of k-points may change the gradient by up to a quarter, or by 0.04 × 10²¹ V/m² where it is small.", "The remaining notes are on the crystal's structure and ground state.", "The crystal lies 20 meV per atom above another structure of this formula, one from OQMD in space group P-62m."]}, "run_times": {"this_property": ["r²SCAN single point with electric field gradients (6 atoms, 4,536 k-points): 67 s on 4 vCPUs (Intel Xeon).", "r²SCAN single point with electric field gradients on a coarser k-mesh as a check (6 atoms, 2,156 k-points): 18 s on 4 vCPUs (Intel Xeon).", "r²SCAN single point (6 atoms, 1,089 k-points): 24 s on 4 vCPUs (Intel Xeon).", "Together these used 7.3 vCPU-minutes."]}}